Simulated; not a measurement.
{"formula": "In3O3(PO4)", "space_group": "R3m", "property": "effective masses", "method": {"name": "r²SCAN without spin–orbit coupling or phonons, as the bare bands' conductivity masses, averaged over each edge's carriers at 300 K", "program": "The DFT code and BoltzTraP2 26.3.1", "known_error": "We have no test on bands as narrow as its holes', whose masses depend strongly on the functional, and whose real carriers often hop as small polarons, while in our tests the electrons' masses of 12 semiconductors were 8% off HSE06's."}, "notes": ["A carrier's mass is the harmonic mean over directions.", "The distance to the next band is the least at one k-point, among the states within 0.1 eV of the edge.", "The remaining notes are on the crystal's structure and ground state.", "The gap in r²SCAN is typically 20 to 30% too narrow, by our tests."], "structure": {"cell": {"a": 8.446, "c": 7.427}, "sites": [["In", "9b", 0.135, 0.865, 0], ["P", "3a", 0, 0, 0.6033], ["O", "3a", 0, 0, 0.8164], ["O", "9b", 0.2089, 0.7911, 0.772], ["O", "9b", 0.2329, 0.7671, 0.2102]], "relaxed_in": "r²SCAN", "starting_structure": "a calculated one from the Alexandria database"}, "values": {"electron_mass_mₑ": 0.32, "electron_masses_by_direction_mₑ": {"in the ab plane": 0.33, "along c": 0.31}, "electron_density_of_states_mass_mₑ": 0.31, "effective_density_of_conduction_states_at_300_K_per_cm3": 4.4e+18, "conduction_bottom_at": "Γ", "distance_to_the_next_conduction_band_eV": 4.53, "hole_mass_mₑ": 4.5, "hole_masses_by_direction_mₑ": {"in the ab plane": 3.9, "along c": 6.4}, "hole_density_of_states_mass_mₑ": 9.1, "effective_density_of_valence_states_at_300_K_per_cm3": 6.9e+20, "valence_top_at": "Γ", "distance_to_the_next_valence_band_eV": 0.03}, "ground_state": {"method": "r²SCAN", "program": "dft", "energy_above_hull_meV_per_atom": 70, "magnetic_order": "none"}, "run_times": {"this_property": ["r²SCAN single point with band energies, 4 runs (11 atoms, 80 k-points): from 8 s (bands at 1 k-point) to 17 s (bands at 109 k-points) on 4 vCPUs (AMD EPYC), summing to 55 s.", "r²SCAN single point with band energies, 3 runs (11 atoms, 80 k-points): from 12 s (bands at 320 k-points) to 18 s (bands at 258 k-points) on 16 vCPUs (AMD EPYC), summing to 45 s.", "BoltzTraP2, band interpolation and Boltzmann transport (11 atoms, 6 bands, 423 irreducible k-points): 26 s on 4 vCPUs (AMD EPYC).", "Together these used 17 vCPU-minutes."]}}